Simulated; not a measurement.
{"material": "amorphous As₂₁Ge₁₈Se₆₁", "family": "selector and phase-change alloys", "design": {"base": "Se", "second": "As", "second_percent": 21, "third": "Ge", "third_percent": 18, "fourth": null, "fourth_percent": 0}, "nominal_atomic_percent": {"As": 21.0, "Ge": 18.0, "Se": 61.0}, "method": "One cell of this glass, which learned potentials quenched from the melt and DFT then relaxed. One cell's values scatter about the glass's. The melts were cooled under a load, which was chosen to bring six trial glasses near their measured densities. So fast a quench leaves more disorder than a real glass has, and the composition may really crystallise or unmix. VASP then calculated the cells in r²SCAN+rVV10 at one k-point, without spin. A cell counts as relaxed if no force is over 0.15 eV/Å. A learned potential proposes how the ions follow a strain or a field, and directions in which it slides are pinned. That can leave one cell's modulus a fifth too high. The moduli are Voigt's averages, an upper bound. Neighbours are counted within 0.4 Å of the sum of their covalent radii but not across four-membered rings, and their means are over the atoms. The mean bond length averages each kind of bond's median. The formation energy is from the elements' crystals and molecules, whose runs had their own cutoff and k-meshes, with no correction. The electrons' responses are plain r²SCAN's. The spectrum is of independent electrons on a finer mesh, with the empty bands raised by HSE06's shift. Tauc's line is fitted where α is 100,000 to 400,000 per cm. The index is at 1550 nm, from that spectrum alone. The index leaves out the defects' absorption, below the Tauc gap or under 0.25 eV in r²SCAN. A nearly gapless cell's index can be a fifth from the others'.", "check_against_measurements": {"summary": "Against measurements on chalcogenide films and glasses, this method's mean error, and its root-mean-square error in a change, were: density 3% low and 4% (32 cases, and 1 with no value); Young's modulus 14% low and 20% (32 cases); index 7% high and 11% (18 cases); dielectric constant κ 4% high and 24% (8 cases, and 2 with no value); Tauc gap 22% low and 29% (27 cases). Over amorphous materials of all sorts, they were 1% high and 2% for 50 bond lengths, and 1% high and 13% for 53 coordination numbers. Between like materials the Tauc gap did no better than predicting no change. There were too few cases to judge dielectric constant κ. No formation energy or thermal conductivity was compared.", "properties": {"density": {"bar": "met", "least_change_taken_as_resolved": "10%"}, "Young's modulus": {"bar": "missed, with an error in a change of 20%, against a bar of 13% and 44% for predicting no change", "least_change_taken_as_resolved": "22%"}, "refractive index": {"bar": "missed, with an error in a change of 11%, against a bar of 3.5% and 22% for predicting no change", "least_change_taken_as_resolved": "13%"}, "mean bond length": {"bar": "missed, with an error in a change of 2.7% among films, against a bar of 2% and 22% for predicting no change", "least_change_taken_as_resolved": "4%"}, "mean coordination number": {"bar": "missed, with an error in a change of 13% (15% among films), against a bar of 10% and 69% for predicting no change", "least_change_taken_as_resolved": "17%"}}, "failed": {"Tauc gap, between like materials": "an error in a change of 29%, against a bar of 9% and 24% for predicting no change"}}, "atoms_in_the_cell": {"As": 20, "Ge": 18, "Se": 60}, "density_g_per_cm3": 4.279, "youngs_modulus_gpa": 16.027, "mean_coordination": 2.571, "mean_bond_length_angstrom": 2.403, "formation_energy_ev_per_atom": -0.119, "static_dielectric_constant": 9.638, "refractive_index": 2.661, "tauc_gap_ev": 1.5, "bulk_modulus_gpa": 12.259, "shear_modulus_gpa": 6.25, "electronic_dielectric_constant": 6.978, "hse06_gap_between_levels_at_gamma_ev": 0.984, "failures": [], "structure_from_the_learned_potential": {"cubic_cell_side_angstrom": 14.236, "positions_angstrom": {"As": [[10.33, 1.953, 3.078], [14.174, 5.733, 5.139], [6.721, 12.24, 1.713], [0.121, 0.199, 7.878], [1.406, 7.583, 7.709], [6.776, 0.213, 11.301], [1.082, 5.689, 10.897], [8.061, 6.671, 12.029], [14.104, 13.72, 2.665], [9.713, 6.792, 0.824], [6.666, 5.578, 2.231], [13.71, 1.04, 13.73], [2.79, 1.541, 1.57], [11.802, 4.988, 4.793], [7.278, 0.327, 7.932], [11.608, 0.786, 0.788], [8.896, 8.83, 7.561], [4.144, 4.319, 3.913], [9.717, 3.828, 1.468], [5.852, 12.679, 12.706]], "Ge": [[10.655, 12.976, 6.554], [4.541, 9.223, 1.965], [1.636, 11.338, 8.067], [5.284, 2.95, 7.299], [12.264, 11.163, 4.564], [11.537, 9.451, 13.44], [9.601, 7.963, 10.606], [11.548, 1.976, 6.441], [4.171, 7.35, 13.736], [2.326, 9.376, 11.109], [7.085, 12.001, 5.032], [0.275, 2.458, 10.718], [6.034, 9.185, 5.352], [12.851, 8.206, 2.404], [2.075, 4.395, 13.847], [9.592, 12.458, 12.818], [1.715, 12.573, 11.025], [6.721, 4.124, 9.779]], "Se": [[3.442, 3.96, 6.203], [6.456, 4.651, 4.43], [2.589, 8.327, 0.935], [9.967, 6.888, 8.516], [4.648, 2.99, 9.591], [13.435, 9.689, 0.632], [2.098, 13.37, 6.969], [2.242, 2.782, 12.085], [6.122, 8.423, 0.344], [14.143, 11.493, 9.624], [8.341, 12.387, 7.092], [0.443, 8.116, 9.989], [9.428, 2.133, 5.301], [13.609, 0.985, 5.693], [7.059, 13.795, 3.552], [3.967, 7.725, 11.389], [9.599, 4.856, 11.635], [7.425, 3.642, 0.952], [5.92, 13.283, 9.383], [6.555, 6.44, 10.192], [9.628, 9.226, 0.572], [3.461, 10.875, 9.593], [8.677, 9.963, 9.695], [0.575, 7.293, 3.412], [1.622, 10.79, 12.783], [0.528, 13.286, 0.331], [0.214, 11.546, 3.698], [10.194, 13.062, 0.807], [13.287, 0.505, 11.405], [13.426, 7.14, 6.985], [10.916, 0.461, 8.179], [4.395, 11.568, 2.1], [4.674, 2.184, 2.931], [11.485, 11.321, 11.965], [9.183, 14.173, 11.282], [4.398, 4.988, 13.921], [0.747, 6.271, 13.206], [7.886, 10.011, 4.066], [5.583, 0.814, 6.296], [1.647, 9.644, 6.443], [11.961, 6.236, 1.486], [8.68, 6.672, 3.003], [4.521, 7.98, 4.006], [10.77, 13.002, 4.166], [12.435, 3.073, 3.41], [10.501, 2.5, 13.831], [12.084, 11.147, 6.954], [7.635, 11.094, 12.893], [6.173, 14.135, 0.368], [11.696, 7.701, 11.83], [7.96, 3.17, 11.531], [13.234, 4.48, 10.68], [5.068, 11.29, 6.014], [12.039, 4.157, 7.119], [11.339, 9.049, 4.017], [7.456, 3.927, 7.535], [1.321, 2.181, 8.619], [1.976, 0.333, 3.469], [1.334, 3.518, 1.68], [6.694, 7.811, 7.136]]}}, "structure_relaxed_by_dft": {"cubic_cell_side_angstrom": 14.305, "positions_angstrom": {"As": [[10.357, 1.977, 3.189], [14.197, 5.821, 5.122], [6.912, 12.385, 1.712], [0.308, 0.18, 7.685], [1.379, 7.816, 7.689], [6.909, 0.335, 11.393], [14.08, 5.354, 10.91], [8.277, 6.888, 12.129], [14.248, 13.847, 2.852], [9.626, 6.915, 0.868], [6.53, 5.641, 2.208], [13.737, 0.854, 13.837], [2.822, 1.442, 1.601], [11.825, 5.042, 4.923], [7.453, 0.424, 8.038], [11.617, 0.694, 0.844], [9.046, 8.842, 7.476], [4.069, 4.241, 4.002], [9.663, 3.875, 1.622], [5.873, 12.889, 12.796]], "Ge": [[10.824, 13.067, 6.674], [4.645, 9.25, 1.824], [1.884, 11.482, 8.003], [5.368, 3.021, 7.415], [12.395, 11.215, 4.668], [11.533, 9.449, 13.522], [9.833, 8.046, 10.572], [11.838, 2.007, 6.482], [3.925, 7.331, 13.72], [2.193, 9.495, 10.913], [7.204, 12.185, 5.044], [0.291, 2.03, 10.859], [6.122, 9.343, 5.322], [12.902, 8.287, 2.371], [1.809, 4.214, 13.837], [9.584, 12.497, 12.941], [1.694, 12.897, 11.148], [6.88, 4.283, 9.853]], "Se": [[3.424, 3.781, 6.308], [6.387, 4.674, 4.419], [2.563, 8.505, 0.951], [9.923, 6.835, 8.521], [4.847, 3.03, 9.741], [13.468, 9.749, 0.597], [2.346, 13.505, 6.831], [2.164, 2.388, 12.325], [6.03, 8.277, 0.11], [0.103, 11.958, 9.463], [8.429, 12.595, 7.155], [0.338, 8.509, 9.721], [9.629, 2.119, 5.48], [13.942, 1.271, 5.575], [7.16, 13.977, 3.574], [3.363, 7.499, 11.448], [9.837, 5.064, 11.698], [7.413, 3.842, 0.836], [6.079, 13.429, 9.502], [6.498, 6.496, 10.593], [9.648, 9.335, 0.683], [3.654, 10.644, 9.387], [9.186, 10.104, 9.548], [0.547, 7.253, 3.28], [1.523, 10.883, 12.655], [0.469, 13.259, 0.537], [0.263, 11.648, 3.827], [10.109, 13.107, 0.876], [13.647, 14.135, 11.617], [13.48, 7.31, 6.868], [11.277, 0.481, 8.261], [4.592, 11.611, 1.896], [4.727, 2.222, 2.9], [11.473, 11.358, 12.085], [9.287, 14.232, 11.381], [4.126, 4.991, 14.041], [0.099, 5.72, 13.247], [8.024, 10.184, 4.106], [5.829, 0.91, 6.362], [1.528, 9.863, 6.332], [11.845, 6.331, 1.614], [8.511, 6.818, 3.002], [4.686, 8.084, 3.925], [10.978, 13.141, 4.308], [12.438, 3.195, 3.433], [10.603, 2.56, 14.073], [12.107, 11.131, 7.053], [7.551, 11.209, 12.983], [6.304, 14.298, 0.414], [11.872, 7.695, 11.887], [8.37, 3.254, 11.38], [12.702, 3.372, 10.988], [5.135, 11.474, 5.9], [12.233, 4.195, 7.225], [11.464, 9.138, 4.054], [7.42, 4.23, 7.541], [1.462, 2.017, 8.809], [2.163, 0.227, 3.556], [1.267, 3.296, 1.706], [6.717, 8.077, 7.218]]}}, "run_times": ["melt and quench on a learned NEP in LAMMPS, and an anneal on PET-MAD-S 1.6, 6 runs (98 to 102 atoms): 842 to 972 s each on 4 vCPUs (AMD EPYC).", "r²SCAN+rVV10 relaxation in VASP, 6 runs (98 to 102 atoms): 430 to 1,217 s each on 16 vCPUs (AMD EPYC, Intel Xeon).", "r²SCAN response to a field in VASP, 3 runs (98 to 102 atoms): 1,191 to 1,860 s each on 16 vCPUs (AMD EPYC, Intel Xeon).", "r²SCAN+rVV10 force constants in VASP, 3 runs (98 to 102 atoms): 488 to 671 s each on 16 vCPUs (AMD EPYC, Intel Xeon).", "r²SCAN+rVV10 elastic constants in VASP, 6 runs (98 to 102 atoms): 798 to 1,008 s each on 16 vCPUs (AMD EPYC, Intel Xeon).", "HSE06 levels in VASP, 4 runs (98 to 102 atoms): 183 to 239 s each on 16 vCPUs (AMD EPYC, Intel Xeon).", "r²SCAN optical spectrum in VASP, 4 runs (98 to 102 atoms): 387 to 822 s each on 16 vCPUs (AMD EPYC, Intel Xeon).", "r²SCAN response to a field in VASP, with no result: 7,612 s on 16 vCPUs (AMD EPYC)."]}